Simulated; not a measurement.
{"formula": "Sr3Pd7Cu2", "space_group": "R-3m", "property": "plasma frequency and Fermi velocity", "method": {"name": "r²SCAN", "program": "The DFT code and BoltzTraP2 26.3.1", "known_error": "In our tests on 28 metals, its plasma frequencies missed the measured ones by 13% in the median and were mostly too high, most of all in the magnets Fe and FeSn, at 1.7 and 2.6 times the measured."}, "notes": ["BoltzTraP2 interpolated the bands from 98 irreducible k-points. The sums over the Fermi surface are at 300 K, without spin–orbit coupling. The plasma frequency is Drude's, unscreened. All electrons are taken to have one mean free path λ, which isn't calculated. Correlations that make electrons heavier are left out."], "structure": {"cell": {"a": 5.501, "c": 25.85}, "sites": [["Sr", "3a", 0, 0, 0], ["Sr", "6c", 0, 0, 0.1398], ["Pd", "3b", 0, 0, 0.5], ["Pd", "18h", 0.1665, 0.8335, 0.2545], ["Cu", "6c", 0, 0, 0.3331]], "relaxed_in": "r²SCAN", "starting_structure": "a calculated one from the Alexandria database"}, "values": {"plasma_frequency_eV": 2.96, "rms_fermi_velocity_1e5_m_per_s": 4.21, "resistivity_times_mean_free_path_1e-16_ohm_m2": 25.2, "lowest_plasma_frequency_eV": 2.37, "highest_plasma_frequency_eV": 3.21, "resistivity_times_mean_free_path_along_best_axis_1e-16_ohm_m2": 21.5, "resistivity_times_mean_free_path_along_worst_axis_1e-16_ohm_m2": 38.4}, "ground_state": {"method": "r²SCAN", "program": "dft", "energy_above_hull_meV_per_atom": 0, "magnetic_order": "none"}, "notes_on_the_results": {"notes": ["The plasma frequency is 3.21 eV in the ab plane and 2.37 along c, with a root mean square of 2.96. On their own k-mesh, these sums have 0.36 states per eV and atom at the Fermi level.", "The resistivity times λ is 21.5 × 10⁻¹⁶ Ω m² in the ab plane and 38.4 along c, with a harmonic mean of 25.2."]}, "run_times": {"this_property": ["r²SCAN single point with band energies (12 atoms, 196 k-points, bands at 48 k-points): 25 s on 4 vCPUs (AMD EPYC).", "r²SCAN single point with band energies, 2 runs (12 atoms, 196 k-points): 12 s (bands at 98 k-points) and 43 s (bands at 320 k-points) on 16 vCPUs (AMD EPYC).", "BoltzTraP2, band interpolation and Boltzmann transport, 2 runs (12 atoms, 7 bands): 3 s (48 irreducible k-points) and 3 s (98 irreducible k-points) on 4 vCPUs (Intel Xeon).", "Together these used 17 vCPU-minutes."]}}